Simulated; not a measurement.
{"material": "amorphous SiO₂/largely crystalline HfO₂ with an oxide layer of 50% Nd and 50% Sc", "family": "dipole layers between amorphous silica and largely crystalline hafnia", "design": {"dopant": "Sc", "codopant": "Nd", "share": 50}, "added_cations_1e14_per_cm2": {"Nd": 3.63, "Sc": 3.63}, "method": "Learned potentials made this structure. NEP89 quenched the two films, and PET-MAD relaxed them, and then, with every mass set to 25 u, melted the middle of the stack at 5000 K, held it at 3200 K for 4.5 ps, cooled it to 1400 K in 9 ps and then to 100 K, and relaxed it. r²SCAN in our DFT code at 500 eV (PAW, Γ point, dipole correction) then relaxed it for up to 12 steps, towards 0.12 eV/Å. Atoms tagged 0 stayed where the potentials put them, and those tagged 2 moved as one body. The undoped stacks' and crystalline oxides' values were calculated beforehand in our DFT code, with the same PAW files. A threshold shift is the vacuum step of a blank, which is the same stack with a layer of HfO₂, less this stack's. The learned potential is poor for open 4f shells, so it melted La in place of Nd, and only the DFT relaxation tells the two apart. There Nd is trivalent, with its 4f electrons held in the core, so their levels are left out of the gap.", "check_against_measurements": "This method missed its check: for six elements, differences between mean shifts were 0.32 V off, where 0.25 was allowed and predicting no change gives 0.44. That supports a large change's direction, and not its size. The other quantities are unchecked. No measured shift was compared for Nd. Measured with Sc alone, in other stacks: −0.05 V for a whole film of its oxide, with fixed charge taken out (Adachi et al., ECS Transactions 11(4), 157, 2007).", "limits": "There is no silicon channel, gate metal or fixed charge, and the layer was put at the interface by hand. The potentials have no explicit long-range electrostatics. PET-MAD's energies favour large dipoles more than r²SCAN's do, so it probably exaggerates differences between layers. The slab's free faces can set its gap. The melt's height is fixed by an assumed volume for each oxide, which the added thickness mostly repeats.", "note": "This is one small glass. Its step scatters from glass to glass by 0.6 to 1.2 V, depending on the layer, so only the mean of many is a prediction. A state's shares are as our DFT code divides it among the atoms, and another division would give other shares.", "caution": "Some of these results are doubtful; see the notes after them.", "zero_of_the_shifts": "The blank only adds HfO₂ to HfO₂, which should shift nothing, yet its vacuum step lies 0.26 ± 0.05 V from that of the stack with no layer, for an unknown cause. So the zero of these shifts is unsure by about that much, and those from the blank were mostly more negative than the measured ones.", "threshold_shift_of_all_cells_V": {"mean": -0.433, "standard_error": 0.063, "cells": 128, "mean_from_the_stack_with_no_layer": -0.168}, "r2SCAN": {"vacuum_step_hafnia_less_silica_eV": -1.669, "slab_gap_eV": 4.345, "highest_filled_state_shares": {"Si": 0.02, "O": 0.95, "Hf": 0.02, "Sc": 0.01, "Nd": 0.01}, "lowest_empty_state_shares": {"Si": 0.0, "O": 0.4, "Hf": 0.6, "Sc": 0.0, "Nd": 0.0}, "threshold_shift_V": -0.248, "largest_force_left_eV_per_angstrom": 0.092, "dopants": {"Nd": {"effective_coordination_number": 5.1, "oxygen_bond_angstrom": 2.363, "share_of_its_oxygens_on_Si": 0.5, "share_of_its_oxygens_on_Hf": 0.44}, "Sc": {"effective_coordination_number": 4.73, "oxygen_bond_angstrom": 2.075, "share_of_its_oxygens_on_Si": 0.71, "share_of_its_oxygens_on_Hf": 0.24}}, "Si_O_Si_bridges": 41, "oxygens_on_one_Si": 14, "O_O_bonds": 0}, "structure_from_the_learned_potentials": {"cell_angstrom": [10.5, 10.5, 29.0], "elements": "Si Si O O Si O Si O O O O O Si O O O Si O O O O Si O O Si O O O O O Si O O O O O O Si O O Si O O O Si O O O O O O Si O Si O O O Si O Si Si O Si Si Si Si Si O Si O Si O O O O Hf O Hf O O Hf O O Hf Hf Hf O Hf Hf O Hf O O O O O O O O Hf Hf O O O Hf Hf O Hf O O O O O Hf O O Hf Hf O O O Hf O O O O O Hf O O O Hf Hf O O O O Hf Hf Hf O O O O Sc O O O Nd Nd Nd Nd O Sc Sc O O O O O O Sc O O", "tags": "11101100101010010100111100111001100011101110011100100000011110100000011022212222111112112111122221212221221222112112221111211121112221221121212111111111111111111111", "positions_angstrom": [[1.415, 6.439, 12.791], [9.96, 5.518, 10.676], [9.735, 7.067, 10.11], [8.092, 8.083, 7.781], [0.228, 3.018, 9.085], [8.359, 9.928, 14.15], [3.524, 4.917, 7.807], [3.116, 3.634, 6.862], [2.298, 8.578, 10.098], [4.098, 6.416, 5.315], [3.98, 3.003, 11.573], [0.769, 2.7, 5.886], [4.193, 6.836, 13.231], [2.774, 8.664, 6.285], [2.64, 6.227, 7.448], [7.804, 1.389, 9.588], [5.498, 5.743, 5.947], [0.276, 4.553, 9.632], [1.29, 6.825, 5.359], [4.812, 10.078, 5.879], [4.993, 9.136, 10.272], [4.681, 3.472, 10.2], [0.395, 5.519, 11.969], [4.057, 1.636, 14.202], [6.309, 0.128, 6.073], [5.06, 5.32, 7.454], [7.296, 9.157, 11.663], [5.307, 7.688, 12.457], [3.599, 4.365, 9.33], [6.863, 2.955, 7.516], [2.055, 2.389, 6.842], [5.248, 2.154, 9.372], [2.928, 0.29, 10.989], [10.346, 6.828, 7.7], [1.585, 2.335, 8.4], [8.13, 5.674, 8.794], [3.479, 7.778, 14.317], [9.062, 0.978, 10.528], [6.418, 2.542, 14.506], [6.619, 6.899, 5.891], [1.413, 4.184, 14.825], [10.173, 2.182, 10.363], [6.636, 6.983, 10.372], [3.594, 10.123, 8.314], [2.75, 7.057, 6.054], [8.461, 5.03, 11.164], [6.037, 4.416, 10.345], [8.448, 1.016, 12.106], [6.418, 1.572, 5.314], [9.166, 7.465, 5.459], [2.881, 4.24, 15.497], [3.431, 10.082, 6.708], [10.021, 4.987, 5.949], [7.791, 7.989, 6.174], [2.642, 0.963, 6.344], [6.151, 4.342, 5.34], [6.517, 0.387, 7.658], [6.025, 8.262, 11.145], [0.872, 7.968, 12.778], [3.472, 9.654, 9.885], [5.6, 1.149, 14.545], [9.66, 3.036, 7.869], [7.226, 5.481, 10.165], [9.029, 7.041, 8.62], [10.364, 6.546, 6.089], [6.956, 3.012, 5.883], [6.589, 1.735, 8.544], [8.534, 3.008, 5.487], [9.867, 3.431, 6.294], [1.424, 3.09, 13.611], [7.546, 10.298, 12.786], [7.341, 9.453, 5.621], [6.061, 7.408, 23.68], [8.453, 9.157, 21.673], [3.253, 0.407, 23.627], [5.568, 3.863, 18.302], [5.732, 2.158, 21.869], [9.87, 0.404, 22.158], [6.06, 0.408, 23.68], [3.203, 9.159, 21.67], [0.3, 7.257, 18.226], [1.83, 0.138, 19.23], [1.776, 3.862, 19.738], [2.892, 2.1, 19.466], [0.342, 3.872, 18.174], [7.204, 9.157, 23.257], [7.001, 9.216, 17.821], [8.151, 2.17, 19.551], [4.619, 7.408, 22.153], [1.571, 5.555, 17.923], [3.128, 9.148, 19.61], [9.452, 2.22, 17.98], [6.058, 0.175, 13.31], [5.732, 5.657, 21.868], [3.203, 2.159, 21.671], [0.811, 0.404, 23.683], [3.203, 5.661, 21.671], [4.28, 2.129, 18.032], [8.501, 3.908, 23.632], [8.236, 5.638, 19.583], [1.956, 5.655, 23.258], [6.06, 3.909, 23.682], [0.481, 9.156, 21.87], [2.954, 6.251, 12.311], [7.206, 5.657, 23.258], [1.956, 2.155, 23.258], [8.501, 7.61, 15.571], [7.205, 2.156, 23.258], [0.811, 3.906, 23.686], [3.251, 3.907, 23.626], [4.298, 5.789, 18.165], [4.39, 7.432, 20.063], [8.452, 2.159, 21.674], [5.691, 7.446, 18.374], [1.872, 7.519, 19.496], [3.252, 7.408, 23.629], [9.868, 7.405, 22.158], [4.62, 3.908, 22.154], [4.334, 0.419, 19.977], [9.61, 3.943, 19.935], [7.053, 3.92, 19.807], [2.898, 5.594, 19.591], [0.48, 5.655, 21.871], [4.381, 9.114, 18.04], [1.26, 7.908, 16.598], [7.146, 7.489, 19.764], [0.48, 2.156, 21.873], [5.625, 0.481, 18.176], [4.28, 3.898, 19.971], [5.559, 4.281, 16.323], [0.812, 7.405, 23.683], [1.957, 9.154, 23.257], [9.868, 3.905, 22.159], [9.485, 5.652, 17.91], [8.502, 7.408, 23.633], [8.502, 0.406, 23.631], [7.051, 0.369, 19.691], [8.328, 9.205, 19.536], [4.62, 0.409, 22.155], [0.189, 0.589, 18.009], [5.731, 9.158, 21.867], [9.594, 0.464, 19.943], [8.452, 5.66, 21.673], [9.809, 9.127, 18.096], [1.079, 9.538, 11.339], [5.854, 7.377, 16.252], [1.024, 0.425, 12.996], [5.805, 0.277, 15.946], [10.084, 1.68, 14.186], [0.004, 8.725, 14.886], [3.213, 6.561, 16.141], [7.429, 5.622, 15.816], [0.201, 3.796, 15.85], [7.022, 8.963, 15.803], [4.7, 3.718, 14.641], [9.895, 10.123, 10.414], [1.497, 2.202, 17.922], [1.223, 5.794, 14.327], [0.087, 0.344, 16.0], [6.764, 2.191, 17.999], [4.965, 5.582, 13.952], [2.8, 1.663, 12.544], [9.632, 7.344, 20.01], [6.852, 5.666, 18.045]]}, "structure_after_r2SCAN": {"cell_angstrom": [10.5, 10.5, 29.0], "elements": "Si Si O O Si O Si O O O O O Si O O O Si O O O O Si O O Si O O O O O Si O O O O O O Si O O Si O O O Si O O O O O O Si O Si O O O Si O Si Si O Si Si Si Si Si O Si O Si O O O O Hf O Hf O O Hf O O Hf Hf Hf O Hf Hf O Hf O O O O O O O O Hf Hf O O O Hf Hf O Hf O O O O O Hf O O Hf Hf O O O Hf O O O O O Hf O O O Hf Hf O O O O Hf Hf Hf O O O O Sc O O O Nd Nd Nd Nd O Sc Sc O O O O O O Sc O O", "tags": "11101100101010010100111100111001100011101110011100100000011110100000011022212222111112112111122221212221221222112112221111211121112221221121212111111111111111111111", "positions_angstrom": [[1.572, 6.514, 12.643], [10.029, 5.564, 10.627], [9.741, 7.11, 10.095], [8.092, 8.083, 7.781], [0.251, 3.065, 9.055], [8.474, 10.07, 14.003], [3.524, 4.917, 7.807], [3.116, 3.634, 6.862], [2.419, 8.565, 10.128], [4.098, 6.416, 5.315], [4.1, 3.105, 11.652], [0.769, 2.7, 5.886], [4.311, 6.955, 13.066], [2.774, 8.664, 6.285], [2.64, 6.227, 7.448], [7.841, 1.42, 9.541], [5.498, 5.743, 5.947], [0.303, 4.61, 9.548], [1.29, 6.825, 5.359], [4.812, 10.078, 5.879], [5.111, 9.196, 10.179], [4.735, 3.512, 10.219], [0.543, 5.581, 11.843], [4.091, 1.604, 14.039], [6.309, 0.128, 6.073], [5.06, 5.32, 7.454], [7.465, 9.234, 11.505], [5.444, 7.88, 12.414], [3.631, 4.366, 9.338], [6.863, 2.955, 7.516], [2.055, 2.389, 6.842], [5.276, 2.171, 9.408], [3.01, 0.332, 10.911], [10.346, 6.828, 7.7], [1.585, 2.335, 8.4], [8.13, 5.674, 8.794], [3.507, 7.839, 14.119], [9.128, 1.039, 10.439], [6.455, 2.556, 14.141], [6.619, 6.899, 5.891], [1.518, 4.183, 14.554], [10.213, 2.261, 10.35], [6.706, 7.006, 10.376], [3.594, 10.123, 8.314], [2.75, 7.057, 6.054], [8.539, 5.077, 11.18], [6.096, 4.441, 10.364], [8.534, 1.122, 12.013], [6.418, 1.572, 5.314], [9.166, 7.465, 5.459], [3.009, 4.232, 15.169], [3.431, 10.082, 6.708], [10.021, 4.987, 5.949], [7.791, 7.989, 6.174], [2.642, 0.963, 6.344], [6.151, 4.342, 5.34], [6.517, 0.387, 7.658], [6.157, 8.355, 11.061], [0.964, 8.014, 12.658], [3.561, 9.661, 9.869], [5.652, 1.169, 14.311], [9.66, 3.036, 7.869], [7.279, 5.499, 10.184], [9.029, 7.041, 8.62], [10.364, 6.546, 6.089], [6.956, 3.012, 5.883], [6.589, 1.735, 8.544], [8.534, 3.008, 5.487], [9.867, 3.431, 6.294], [1.464, 3.101, 13.336], [7.649, 10.378, 12.637], [7.341, 9.453, 5.621], [6.209, 7.459, 23.331], [8.601, 9.208, 21.324], [3.401, 0.458, 23.279], [5.725, 3.902, 17.917], [5.88, 2.208, 21.52], [10.018, 0.455, 21.809], [6.208, 0.459, 23.331], [3.352, 9.209, 21.322], [0.459, 7.293, 17.918], [1.989, 0.175, 18.902], [1.928, 3.91, 19.418], [3.045, 2.146, 19.125], [0.479, 3.914, 17.864], [7.352, 9.208, 22.909], [7.148, 9.237, 17.502], [8.295, 2.222, 19.207], [4.767, 7.458, 21.804], [1.741, 5.586, 17.592], [3.278, 9.189, 19.271], [9.599, 2.262, 17.654], [6.127, 0.159, 13.111], [5.88, 5.708, 21.519], [3.351, 2.209, 21.322], [0.959, 0.455, 23.335], [3.351, 5.712, 21.322], [4.428, 2.167, 17.702], [8.649, 3.959, 23.283], [8.373, 5.683, 19.208], [2.104, 5.705, 22.909], [6.208, 3.959, 23.333], [0.629, 9.207, 21.521], [3.107, 6.318, 12.127], [7.354, 5.708, 22.91], [2.104, 2.206, 22.909], [8.555, 7.667, 15.203], [7.353, 2.207, 22.91], [0.959, 3.956, 23.337], [3.4, 3.958, 23.278], [4.443, 5.853, 17.803], [4.551, 7.473, 19.719], [8.601, 2.209, 21.325], [5.827, 7.484, 18.028], [2.037, 7.555, 19.166], [3.401, 7.459, 23.28], [10.016, 7.456, 21.81], [4.768, 3.959, 21.805], [4.482, 0.466, 19.651], [9.751, 3.97, 19.614], [7.201, 3.989, 19.431], [3.062, 5.628, 19.252], [0.629, 5.706, 21.523], [4.535, 9.169, 17.724], [1.397, 7.932, 16.285], [7.292, 7.507, 19.412], [0.628, 2.206, 21.524], [5.765, 0.524, 17.877], [4.441, 3.958, 19.609], [5.596, 4.245, 15.943], [0.96, 7.456, 23.334], [2.105, 9.205, 22.908], [10.017, 3.956, 21.81], [9.69, 5.687, 17.635], [8.65, 7.458, 23.284], [8.65, 0.457, 23.282], [7.21, 0.409, 19.362], [8.476, 9.232, 19.186], [4.768, 0.46, 21.806], [0.341, 0.635, 17.716], [5.879, 9.209, 21.519], [9.747, 0.503, 19.603], [8.601, 5.71, 21.324], [9.955, 9.159, 17.748], [1.126, 9.578, 11.242], [5.856, 7.496, 15.902], [1.058, 0.412, 12.862], [5.918, 0.341, 15.704], [10.141, 1.73, 14.016], [0.064, 8.797, 14.689], [3.248, 6.521, 15.872], [7.19, 5.784, 15.266], [0.325, 3.769, 15.575], [7.124, 9.039, 15.496], [4.76, 3.725, 14.205], [9.959, 10.191, 10.286], [1.644, 2.241, 17.611], [1.376, 5.817, 14.15], [0.209, 0.388, 15.722], [6.916, 2.231, 17.66], [5.154, 5.699, 13.736], [2.81, 1.652, 12.442], [9.777, 7.414, 19.678], [7.008, 5.717, 17.609]]}, "notes_on_the_results": {"known_limit": "Where our DFT code holds a lanthanide's 4f shell in the core, it uses pslibrary's PAW files with an added f projector. That projector was set by agreement with VASP, so a repeat in VASP isn't wholly independent. "}, "run_times": ["melt and quench of 2 cells with the learned potential PET-MAD, 64 runs (164 atoms): 2,202 to 6,378 s each on 4 vCPUs (AMD EPYC, Intel Xeon).", "r²SCAN relaxation in our DFT code, 128 runs (164 atoms): 132 to 704 s each on 16 vCPUs (AMD EPYC, Intel Xeon).", "HSE06 single point in our DFT code, 4 runs (164 atoms): 435 to 778 s each on 16 vCPUs (AMD EPYC)."]}